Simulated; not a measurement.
{"formula": "ScAu2", "space_group": "I4/mmm", "property": "relaxed structure and ground state", "method": {"name": "PBE", "program": "VASP 6.6.1", "in_general": "The crystal is relaxed with density functional theory in VASP, a plane-wave PAW code, using PBE, a GGA functional, with spin. DFT starts from a learned potential's guess (PET-MAD or PET-OMat) where that lies near the starting structure, and from the starting structure too where the guess goes far. A few collinear magnetic orders are tried wherever a moment survives, and the relaxation keeps the starting symmetry unless such an order lowers it. All this is at 0 K, for perfectly ordered crystals, without zero-point energy, spin–orbit coupling, a Hubbard U or long-range dispersion forces. VASP gives the energies, forces and stresses, and our own optimiser moves the atoms and the cell, with the stress corrected for the finite cutoff."}, "structure": {"cell": {"a": 3.568, "c": 8.819}, "sites": [["Sc", "2a", 0, 0, 0], ["Au", "4e", 0, 0, 0.337]], "relaxed_in": "PBE", "starting_structure": "a calculated one from the Materials Project", "before_relaxation": {"space_group": "I4/mmm", "cell": {"a": 3.544, "c": 8.777}, "sites": [["Sc", "2a", 0, 0, 0], ["Au", "4e", 0, 0, 0.3369]]}}, "values": {"volume_Å3_per_atom": 18.71, "density_g_per_cm3": 12.98, "formation_energy_eV_per_atom": -0.83, "band_gap_eV": 0.0, "magnetic_order": "none"}, "notes_on_the_results": {"notes": ["Relaxed ScAu₂: space group I4/mmm, 3 atoms in the primitive cell, 18.71 Å³ per atom, 12.98 g/cm³", "Neighbours: Sc has 10 Au (8 at 2.90 and 2 at 2.97 Å) and 4 Sc at 3.57 Å. Au has 5 Au (1 at 2.87 and 4 at 2.95 Å) and 5 Sc (4 at 2.90 and 1 at 2.97 Å).", "Formation energy: −0.830 eV per atom, from hcp Sc (space group P6_3/mmc) and fcc Au (space group Fm-3m).", "Magnetism: no moments. No lower state came from starting with parallel spins.", "Band gap (PBE): none, so it is a metal. The density of states at the Fermi level, averaged over about 0.1 eV, is 0.37 per eV per atom."]}, "run_times": {"this_calculation": ["VASP, PBE single point, 3 runs (3 atoms, light settings): from 12 s (75 k-points, spin-polarised) to 32 s (400 k-points, spin-polarised) on 16 vCPUs, summing to 61 s.", "The learned potential PET-OMat, finite-difference Hessian to precondition DFT's relaxation, 2 runs (3 atoms): 7 to 8 s each on 4 vCPUs.", "VASP, PBE relaxation, 2 runs (3 atoms, 2 steps): 32 s (400 k-points) and 52 s (1,944 k-points) on 16 vCPUs (AMD EPYC).", "VASP, PBE single point with band energies (3 atoms, 864 k-points, bands at 184 k-points): 43 s on 16 vCPUs (AMD EPYC).", "Together these used 51 vCPU-minutes."]}}